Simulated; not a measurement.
{"formula": "RbNpWO6", "space_group": "Imma", "property": "magnetic ground state among collinear orders", "method": {"name": "r²SCAN+U (U = 1 eV on Np and 3 eV on W)", "program": "dft", "known_error": "Our tests don't give its error for the magnetic order of a compound of Np or Pu, and it can choose the wrong order, or give one to a crystal that really has none."}, "notes": ["The moments are spins alone, and a site's is that within a sphere whose radius is about 0.4 of its atom's shortest bond.", "The values with spin–orbit coupling rest on a further run, with no atom moved and the spins started along c. All the others leave it out. A small change in an actinide's spin doesn't show that the coupling matters little.", "The moments on neptunium are the spins alone, without the orbital moment, which opposes the spin and is usually as large or larger. The real moments on neptunium, and their order, may be quite different, or they may vanish.", "With spin–orbit coupling a gap in r²SCAN+U is usually too narrow, so it needn't be nearer the real one than the gap without."], "caution": "Some of these results are doubtful; see the notes after them.", "structure": {"cell": {"a": 7.407, "b": 7.807, "c": 10.776}, "sites": [["Rb", "4e", 0, 0.25, 0.6], ["Np", "4a", 0, 0, 0], ["W", "4c", 0.25, 0.25, 0.25], ["O", "4e", 0, 0.25, 0.2959], ["O", "4e", 0, 0.25, 0.9277], ["O", "16j", 0.2057, 0.0769, 0.129]], "relaxed_in": "r²SCAN+U (U = 1 eV on Np and 3 eV on W)", "starting_structure": "a calculated one from the Alexandria database"}, "values": {"magnetic_order": "antiferromagnetic", "kind_of_order_is_decided_in_this_method": true, "net_moment_μB_per_formula_unit": 0.0, "site_moments_μB": {"Np": [1.81, -1.81]}, "with_spin_orbit": {"sizes_of_spin_moments_μB": {"Np": 1.68}}, "without_it_on_the_same_k_points": {"sizes_of_spin_moments_μB": {"Np": 1.81}}, "list_of_orders": [{"order": "the ground state's order (spins opposed in all of the Np–Np pairs at 3.90 Å, none at 6.54 Å and none at 7.41 Å)", "energy_meV_per_magnetic_atom": -1.0}, {"order": "parallel spins", "energy_meV_per_magnetic_atom": 0}, {"order": "spins opposed in all of the Np–Np pairs at 3.90 Å, half at 6.54 Å and all at 7.41 Å", "energy_meV_per_magnetic_atom": 0.3}, {"order": "spins opposed in half of the Np–Np pairs at 3.90 Å, half at 6.54 Å and none at 7.41 Å", "energy_meV_per_magnetic_atom": 0.6}]}, "ground_state": {"method": "r²SCAN+U", "program": "dft", "energy_above_hull_meV_per_atom": 70}, "notes_on_the_results": {"notes": ["By their coarse meshes of k-points, the list's energies can be several meV off.", "Spins are opposed in all of the Np–Np pairs at 3.90 Å. The spins form alternating (010) layers, 3.9 Å apart.", "This is the lowest state found from nine collinear starts. The list's distances and energies, per Np, are from rougher runs with fewer k-points, on the structure relaxed from parallel spins. With the full k-points, and relaxed only where that promised a gain, this state lies 1.0 meV per Np below parallel spins. Relaxing this order promised next to no gain, so its structure is the one to which the parallel start relaxed. The list leaves out further states, from +0.8 up.", "The electrons with a U may settle in several states, and this is the lowest that a search found in this cell.", "The ground state's band edges weren't searched for again with spin–orbit coupling, so its gap with that may be too wide."]}}